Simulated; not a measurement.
{"formula": "CaTcO3", "space_group": "Pnma", "property": "altermagnetism and spin splitting", "method": {"name": "r²SCAN", "program": "dft", "known_error": "Its classing of a given order agreed with a second analysis for all 137 antiferromagnets in our tests, and r²SCAN overstated the largest splitting by 40% in the one metal that we set against photoemission (Yang et al., arXiv:2405.12575)."}, "notes": ["In the calculated order, spins are opposed in all of the Tc–Tc pairs at 3.87 Å and in none at 5.40 Å. The real crystal's pattern can be another.", "A mean splitting is over a k-mesh with points where symmetry allows no splitting, which in our tests made it typically 5% too low, and can hide most of a small one.", "The remaining notes are on the crystal's structure and ground state.", "r²SCAN can choose the wrong magnetic order, or give one to a crystal that really has none."], "caution": "The crystal's structure or ground state is in some doubt; see the notes after the results.", "values": {"is_altermagnet": true, "largest_spin_moment_within_a_sphere_μB": 1.53, "wave_type": "d", "mean_splitting_in_the_top_1_eV_of_filled_states_eV": 0.023, "mean_splitting_in_the_bottom_1_eV_of_empty_states_eV": 0.009, "largest_splitting_in_those_filled_states_eV": 0.197, "is_clearly_below_other_sorts_of_order": true, "best_other_order_less_best_altermagnet_meV_per_magnetic_atom": 26}, "structure": {"cell": {"a": 5.559, "b": 7.723, "c": 5.397}, "sites": [["Ca", "4c", 0.0539, 0.25, 0.4869], ["Tc", "4a", 0, 0, 0], ["O", "4c", 0.4728, 0.25, 0.5925], ["O", "8d", 0.2041, 0.5476, 0.7007]], "relaxed_in": "r²SCAN", "starting_structure": "a measured one from the Crystallography Open Database"}, "ground_state": {"method": "r²SCAN", "program": "dft", "energy_above_hull_meV_per_atom": 0, "magnetic_order": "antiferromagnetic"}, "notes_on_the_results": {"notes": ["It is an altermagnet, of d-wave type. No translation or inversion takes one spin's atoms to the other's, but a twofold screw rotation does. So the two spins' bands are split, with a sign that changes across two surfaces through Γ. Of the orders that were searched, the best that isn't an altermagnet lies 26 meV per Tc higher. That compares the best order of each sort on the structure and k-points of the search's rougher runs, and so leaves out what each gains by relaxing. An order that alternates from cell to cell is no altermagnet. For each of the 7 distinct ways to double the cell, the one that is most like this order was also run, with no atom moved from this order's own relaxed structure. The lowest of those, which alternates across the (010) planes, lies 33 meV per Tc higher. The energy that is given for the best other order counts the lowest of the doubled cells too.", "The splittings leave out spin–orbit coupling, and are between each band and the same band of the other spin at its k-point. The largest splitting found in the top 1 eV of the filled states is 0.20 eV, between −0.39 and −0.19 eV from the valence top, at a point near k = (0, 0.25, 0.33). Bands are paired in order of energy, which understates a splitting where they cross. Here k is in the reciprocal axes of the conventional cell.", "The remaining notes are on the crystal's structure and ground state.", "Without a U, the gap in r²SCAN of a compound with moments on an open d shell can be several times too narrow."]}, "run_times": {"this_property": ["r²SCAN single point, 8 runs (spin-polarised): from 16 s (20 atoms, 128 k-points) to 35 s (40 atoms, 64 k-points) on 16 vCPUs (AMD EPYC), summing to 3.9 min."]}}